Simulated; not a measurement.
{"material": "amorphous Hf₆₁Al₂₅Zr₉Sc₅ oxide", "family": "amorphous high-κ oxides", "design": {"base": "Hf", "second": "Sc", "second_percent": 5, "third": "Zr", "third_percent": 9, "fourth": "Al", "fourth_percent": 25, "nitrogen": 0}, "nominal_atomic_percent": {"Al": 8.77, "Hf": 21.4, "O": 64.91, "Sc": 1.75, "Zr": 3.16}, "method": "One cell of this glass, which learned potentials quenched from the melt and DFT then relaxed. One cell's values scatter about the glass's. Springs kept the hot anions from pairing. So fast a quench leaves more disorder than a real glass has, and the composition may really crystallise or unmix. VASP then calculated the cells in r²SCAN+rVV10 at one k-point, without spin. A cell counts as relaxed if no force is over 0.15 eV/Å. A learned potential proposes how the ions follow a strain or a field, and directions in which it slides are pinned. That can leave one cell's modulus a fifth too high. The moduli are Voigt's averages, an upper bound. Neighbours are counted within 1.32 times the cation's usual distance to its three nearest anions, and their means are over the cations. The mean bond length averages each kind of bond's median. The formation energy is from the elements' crystals and molecules, whose runs had their own cutoff and k-meshes, with no correction. The electrons' responses are plain r²SCAN's. The spectrum is of independent electrons on a finer mesh, with the empty bands raised by HSE06's shift. Tauc's line is fitted where α is 30,000 to 200,000 per cm, and no gap is given where it ends well below the cells' lowest transitions. The index is at 633 nm, from ε∞ in a finite field, with that spectrum's dispersion.", "check_against_measurements": {"summary": "Against measurements on dense films and bulk glasses of oxides and oxynitrides, this method's mean error, and its root-mean-square error in a change, were: density 1% low and 5% (45 cases); Young's modulus 18% low and 21% (29 cases); index 1% high and 3% (34 cases); dielectric constant κ 3% low and 37% (76 cases); Tauc gap 13% low and 23% (31 cases, and 1 with no value). Over amorphous materials of all sorts, they were 1% high and 2% for 50 bond lengths, and 1% high and 13% for 53 coordination numbers. No formation energy or thermal conductivity was compared.", "properties": {"density": {"bar": "met", "least_change_taken_as_resolved": "12%"}, "Young's modulus": {"bar": "missed, with an error in a change of 21% (23% among films), against a bar of 11% and 64% for predicting no change", "least_change_taken_as_resolved": "26%"}, "refractive index": {"bar": "missed, with an error in a change of 4.1% among films, against a bar of 3.5% and 19% for predicting no change", "least_change_taken_as_resolved": "7%"}, "dielectric constant κ": {"bar": "missed, with an error in a change of 37% (45% among films), against a bar of 15% and 90% for predicting no change", "least_change_taken_as_resolved": "57%"}, "Tauc gap": {"bar": "missed, with an error in a change of 23%, against a bar of 9% and 39% for predicting no change", "least_change_taken_as_resolved": "26%"}, "mean bond length": {"bar": "missed, with an error in a change of 2.7% among films, against a bar of 2% and 22% for predicting no change", "least_change_taken_as_resolved": "4%"}, "mean coordination number": {"bar": "missed, with an error in a change of 13% (15% among films), against a bar of 10% and 69% for predicting no change", "least_change_taken_as_resolved": "17%"}}}, "atoms_in_the_cell": {"Al": 10, "Hf": 21, "O": 66, "Sc": 2, "Zr": 3}, "density_g_per_cm3": 7.202, "youngs_modulus_gpa": 139.021, "mean_coordination": 5.861, "mean_bond_length_angstrom": 2.045, "formation_energy_ev_per_atom": -3.584, "static_dielectric_constant": 14.554, "refractive_index": 1.98, "tauc_gap_ev": 5.539, "bulk_modulus_gpa": 110.171, "shear_modulus_gpa": 53.897, "electronic_dielectric_constant": 3.817, "hse06_gap_between_levels_at_gamma_ev": 5.386, "failures": [], "structure_from_the_learned_potential": {"cubic_cell_side_angstrom": 10.791, "positions_angstrom": {"Al": [[7.516, 6.592, 0.674], [6.986, 5.316, 5.355], [4.689, 4.555, 7.137], [4.709, 2.938, 9.727], [7.879, 9.772, 7.369], [7.604, 0.5, 2.187], [7.574, 1.439, 7.179], [1.72, 9.705, 10.737], [0.022, 9.007, 8.235], [6.217, 3.551, 1.861]], "Hf": [[0.872, 4.14, 6.368], [3.173, 1.737, 5.768], [10.377, 10.347, 2.785], [0.993, 2.927, 3.107], [2.349, 6.781, 7.467], [5.227, 6.245, 2.522], [2.373, 7.305, 2.115], [9.284, 3.684, 8.739], [3.435, 9.909, 3.938], [5.159, 9.585, 1.392], [4.734, 10.28, 8.513], [1.676, 4.641, 10.123], [9.727, 5.404, 3.212], [10.332, 7.649, 0.773], [0.072, 0.42, 5.961], [4.365, 7.314, 10.034], [7.748, 8.225, 3.662], [8.613, 2.504, 4.1], [6.433, 0.143, 4.937], [10.538, 2.035, 0.598], [7.181, 1.443, 10.122]], "O": [[6.62, 0.174, 0.783], [4.299, 8.241, 2.738], [9.137, 8.577, 7.846], [8.791, 2.652, 10.541], [3.198, 3.746, 6.509], [2.043, 8.483, 3.886], [5.625, 4.267, 5.687], [4.618, 0.93, 4.638], [10.503, 1.85, 4.568], [1.111, 6.292, 0.455], [9.745, 3.333, 2.475], [7.235, 1.996, 5.5], [0.783, 1.127, 2.286], [7.58, 2.73, 8.304], [9.173, 6.981, 4.43], [7.178, 2.237, 2.603], [7.379, 9.085, 5.502], [6.732, 5.2, 1.494], [5.182, 4.195, 8.682], [9.107, 6.099, 1.452], [9.173, 8.762, 2.315], [0.465, 6.775, 2.884], [5.788, 2.887, 0.321], [0.972, 8.16, 7.007], [5.103, 4.224, 3.053], [8.456, 0.381, 3.778], [3.926, 8.238, 8.01], [2.682, 2.966, 4.123], [9.797, 3.703, 6.821], [6.494, 8.663, 7.929], [3.77, 10.716, 2.144], [5.296, 1.287, 9.289], [8.913, 5.5, 9.16], [0.51, 10.674, 7.878], [3.021, 8.477, 0.44], [2.037, 0.242, 5.015], [2.931, 2.969, 9.741], [6.293, 6.735, 4.391], [9.218, 0.58, 1.364], [6.463, 9.998, 3.063], [8.171, 4.5, 4.352], [4.016, 6.23, 0.927], [3.481, 0.824, 7.496], [7.845, 0.146, 8.822], [3.05, 5.997, 9.246], [6.663, 7.709, 1.849], [3.285, 6.009, 3.383], [8.603, 7.767, 10.5], [8.91, 0.352, 6.593], [0.494, 8.632, 9.865], [6.25, 0.184, 6.974], [4.769, 9.276, 5.33], [6.323, 6.684, 10.004], [1.196, 3.542, 1.157], [5.218, 9.226, 10.191], [2.9, 10.474, 9.56], [0.842, 0.585, 10.505], [1.591, 6.019, 5.763], [7.092, 6.293, 6.845], [1.034, 5.17, 8.169], [10.539, 9.635, 4.714], [0.821, 9.189, 1.53], [0.335, 3.019, 9.511], [0.312, 4.404, 4.385], [4.159, 6.197, 6.521], [1.262, 2.096, 6.8]], "Sc": [[3.823, 4.57, 4.565], [0.503, 7.664, 4.873]], "Zr": [[7.862, 7.099, 8.658], [1.84, 1.291, 8.82], [5.536, 7.77, 6.364]]}}, "structure_relaxed_by_dft": {"cubic_cell_side_angstrom": 10.783, "positions_angstrom": {"Al": [[7.508, 6.585, 0.68], [6.986, 5.311, 5.354], [4.693, 4.542, 7.144], [4.705, 2.932, 9.731], [7.87, 9.77, 7.35], [7.602, 0.501, 2.188], [7.564, 1.443, 7.184], [1.722, 9.705, 10.735], [0.02, 9.0, 8.231], [6.203, 3.547, 1.881]], "Hf": [[0.884, 4.12, 6.349], [3.176, 1.725, 5.766], [10.373, 10.354, 2.789], [1.004, 2.918, 3.096], [2.34, 6.76, 7.458], [5.217, 6.248, 2.528], [2.364, 7.298, 2.102], [9.271, 3.682, 8.721], [3.436, 9.897, 3.928], [5.164, 9.582, 1.387], [4.732, 10.271, 8.511], [1.675, 4.634, 10.11], [9.72, 5.394, 3.197], [10.321, 7.654, 0.775], [0.08, 0.415, 5.955], [4.357, 7.304, 10.022], [7.744, 8.221, 3.663], [8.622, 2.508, 4.104], [6.442, 0.156, 4.932], [10.526, 2.044, 0.593], [7.183, 1.453, 10.125]], "O": [[6.617, 0.175, 0.784], [4.304, 8.24, 2.739], [9.129, 8.582, 7.841], [8.785, 2.671, 10.53], [3.198, 3.735, 6.533], [2.026, 8.483, 3.868], [5.626, 4.264, 5.69], [4.612, 0.916, 4.631], [10.51, 1.819, 4.535], [1.109, 6.291, 0.452], [9.752, 3.32, 2.459], [7.241, 2.004, 5.501], [0.79, 1.127, 2.264], [7.561, 2.74, 8.305], [9.162, 6.972, 4.422], [7.174, 2.234, 2.614], [7.377, 9.084, 5.502], [6.726, 5.197, 1.514], [5.183, 4.202, 8.698], [9.101, 6.086, 1.435], [9.173, 8.761, 2.313], [0.457, 6.763, 2.874], [5.782, 2.884, 0.335], [0.963, 8.144, 7.003], [5.077, 4.226, 3.059], [8.459, 0.383, 3.771], [3.923, 8.22, 8.009], [2.658, 2.986, 4.166], [9.793, 3.65, 6.8], [6.482, 8.666, 7.92], [3.77, 10.713, 2.135], [5.298, 1.288, 9.285], [8.929, 5.514, 9.119], [0.512, 10.661, 7.87], [3.022, 8.47, 0.433], [2.036, 0.228, 5.016], [2.929, 2.967, 9.734], [6.29, 6.729, 4.39], [9.212, 0.582, 1.356], [6.466, 9.99, 3.064], [8.163, 4.504, 4.336], [4.008, 6.232, 0.926], [3.482, 0.821, 7.495], [7.832, 0.158, 8.805], [3.034, 5.987, 9.238], [6.662, 7.706, 1.853], [3.277, 6.024, 3.389], [8.591, 7.767, 10.495], [8.899, 0.359, 6.573], [0.492, 8.628, 9.862], [6.24, 0.188, 6.965], [4.764, 9.253, 5.321], [6.321, 6.678, 10.008], [1.198, 3.555, 1.153], [5.224, 9.211, 10.181], [2.899, 10.464, 9.558], [0.84, 0.584, 10.494], [1.603, 6.0, 5.742], [7.089, 6.296, 6.839], [1.03, 5.148, 8.142], [10.517, 9.622, 4.714], [0.83, 9.186, 1.53], [0.329, 3.02, 9.507], [0.286, 4.381, 4.379], [4.155, 6.178, 6.52], [1.266, 2.083, 6.785]], "Sc": [[3.807, 4.595, 4.587], [0.498, 7.658, 4.864]], "Zr": [[7.853, 7.112, 8.661], [1.836, 1.292, 8.815], [5.53, 7.759, 6.362]]}}, "run_times": ["melt and quench on the learned potential PET-MAD-S 1.6 (with VASP's single points, to correct its pressure), 6 runs (97 to 102 atoms): 5,771 to 10,113 s each on 4 vCPUs (AMD EPYC).", "r²SCAN+rVV10 relaxation in VASP, 6 runs (97 to 102 atoms): 307 to 1,034 s each on 16 vCPUs (AMD EPYC).", "r²SCAN response to a field in VASP, 4 runs (97 to 102 atoms): 1,002 to 2,193 s each on 16 vCPUs (AMD EPYC, Intel Xeon).", "r²SCAN+rVV10 force constants in VASP, 4 runs (97 to 102 atoms): 335 to 822 s each on 16 vCPUs (AMD EPYC, Intel Xeon).", "r²SCAN+rVV10 elastic constants in VASP, 6 runs (97 to 102 atoms): 684 to 1,364 s each on 16 vCPUs (AMD EPYC, Intel Xeon).", "HSE06 levels in VASP, 4 runs (97 to 102 atoms): 135 to 341 s each on 16 vCPUs (AMD EPYC, Intel Xeon).", "r²SCAN optical spectrum in VASP, 4 runs (97 to 102 atoms): 370 to 982 s each on 16 vCPUs (AMD EPYC)."]}